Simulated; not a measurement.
{"formula": "C18H20CuN2O10S2", "space_group": "P-1", "property": "magnetic ground state among collinear orders", "method": {"name": "r²SCAN+rVV10", "program": "dft", "known_error": "On insulators without a U in our tests, it told rightly whether a magnet has a net moment or is an antiferromagnet in 124 of 135, missed measured ordered moments by 0.4 μB on average, and gave an order to 9 of 22 that really have none. Its competing phases and elements may have used any of our builds. Put on one zero, their energies agreed within 0.13 meV per atom in nine of ten, but about one magnetic run in fifty ended in another state."}, "notes": ["The moments are spins alone, and a site's is that within a sphere whose radius is about 0.4 of its atom's shortest bond.", "A label such as O3 counts that element's sites, in the structure's order.", "r²SCAN binds monovalent Cu in oxides too weakly against divalent Cu and the metal, by about 0.1 eV for each Cu atom in our test against measurement. So it makes Cu₂O unstable against CuO and Cu, though the real one is stable.", "Without a U, the gap in r²SCAN+rVV10 of a compound with moments on an open d shell can be several times too narrow."], "caution": "Some of these results are doubtful; see the notes after them.", "structure": {"cell": {"a": 6.712, "b": 7.114, "c": 11.715, "alpha": 104.28, "beta": 90.98, "gamma": 110.03}, "sites": [["N", "2i", 0.2641, 0.1545, 0.9462], ["H", "2i", 0.0286, 0.2128, 0.4201], ["H", "2i", 0.0813, 0.6588, 0.8087], ["H", "2i", 0.1315, 0.7742, 0.4601], ["H", "2i", 0.2276, 0.9862, 0.5926], ["H", "2i", 0.2041, 0.6265, 0.0098], ["H", "2i", 0.3538, 0.3506, 0.7119], ["H", "2i", 0.3943, 0.2991, 0.3785], ["H", "2i", 0.4209, 0.0571, 0.376], ["H", "2i", 0.4827, 0.1753, 0.0793], ["H", "2i", 0.4949, 0.2656, 0.5121], ["Cu", "1a", 0, 0, 0], ["C", "2i", 0.0052, 0.8741, 0.2012], ["C", "2i", 0.1335, 0.8218, 0.5561], ["C", "2i", 0.2269, 0.2018, 0.8459], ["C", "2i", 0.2211, 0.5053, 0.2144], ["C", "2i", 0.3641, 0.6743, 0.0526], ["C", "2i", 0.3905, 0.3123, 0.7917], ["C", "2i", 0.4006, 0.625, 0.1569], ["C", "2i", 0.4634, 0.2149, 0.9971], ["C", "2i", 0.4871, 0.2246, 0.4156], ["O", "2i", 0.0572, 0.8314, 0.2897], ["O", "2i", 0.0414, 0.4087, 0.1437], ["O", "2i", 0.1344, 0.9816, 0.1412], ["O", "2i", 0.2648, 0.7623, 0.7543], ["O", "2i", 0.2449, 0.499, 0.3167], ["S", "2i", 0.2467, 0.6728, 0.6198]], "relaxed_in": "r²SCAN+rVV10", "starting_structure": "a measured one from the Crystallography Open Database"}, "values": {"magnetic_order": "ferromagnetic", "kind_of_order_is_decided_in_this_method": false, "net_moment_μB_per_formula_unit": 1.0, "magnetisation_T": 0.023, "site_moments_μB": {"N": 0.05, "Cu": 0.65, "O3": 0.07}}, "ground_state": {"method": "r²SCAN+rVV10", "program": "dft", "energy_above_hull_meV_per_atom": 219}, "notes_on_the_results": {"notes": ["The lowest orders that were compared lie within 1 meV per magnetic atom of each other, so in this method the crystal would order only below about 10 K, if at all, unless other pairs of spins couple more strongly.", "Its volume ends 8% smaller than in the measured structure from which it began. The calculation leaves out thermal and zero-point expansion.", "The magnetic order is undecided, since the lowest states are too close to rank with confidence. One of them has opposed spins and no net moment, and the values are for another.", "This is the lowest state found from nine collinear starts. With the full k-points, and relaxed only where that promised a gain, the best other state, in which the share of Cu–Cu pairs that are opposed is none at 6.71 Å, all at 7.11 Å and none at 11.72 Å, lies within 0.1 meV per Cu of it."]}}